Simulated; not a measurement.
{"formula": "Mg2NF", "space_group": "I4_1/amd", "property": "band gap under pressure", "method": {"name": "r²SCAN, from cells of slightly less and more volume with the shape and atoms relaxed, at 0 K", "program": "dft", "known_error": "In our tests of r²SCAN on nine mostly stiff crystals without moments, the gap's dE/d ln V was on average 1.0 eV from the measured one and its dE/dP 7 meV per GPa, though a soft crystal's error per GPa can be many times that."}, "notes": ["The remaining notes are on the crystal's structure and ground state.", "The gap in r²SCAN is typically 20 to 30% too narrow, by our tests."], "values": {"gap_slope_with_pressure_meV_per_GPa": 40.2, "gap_slope_with_log_volume_eV": -4.28, "least_direct_gap_slope_with_log_volume_eV": -4.18, "hydrostatic_bulk_modulus_GPa": 106}, "structure": {"origin_choice": 2, "cell": {"a": 4.173, "c": 10.052}, "sites": [["Mg", "8e", 0, 0.25, 0.0874], ["N", "4a", 0, 0.75, 0.125], ["F", "4b", 0, 0.25, 0.375]], "relaxed_in": "r²SCAN", "starting_structure": "a calculated one from the Materials Project"}, "ground_state": {"method": "r²SCAN", "program": "dft", "energy_above_hull_meV_per_atom": 4, "band_gap_eV": 2.91, "magnetic_order": "none"}, "notes_on_the_results": {"notes": ["With 2% less and more volume (steps of 0.02 in ln V), and the shape and atoms relaxed, the pressure changes by +2.20 and −2.06 GPa, which is a bulk modulus of 106 GPa. Each 1% of volume changes a by 0.20% and c by 0.60%.", "The r²SCAN gap changes by +85 meV when squeezed and by −87 meV when stretched, so dE/d ln V is −4.28 eV and dE/dP is 40.2 meV per GPa.", "The least direct gap changes by +82 meV when squeezed and by −85 meV when stretched, so its dE/d ln V is −4.18 eV and its dE/dP is 39.2 meV per GPa."]}, "run_times": {"this_property": ["r²SCAN relaxation in a fixed cell, 7 runs (8 atoms, 512 k-points): from 7 s (1 step) to 19 s (3 steps) on 4 vCPUs (AMD EPYC), summing to 93 s.", "r²SCAN single point with band energies, 3 runs (8 atoms, 128 k-points, bands at 41 k-points): 3 to 5 s each on 4 vCPUs (AMD EPYC), summing to 12 s.", "Together these used 7.0 vCPU-minutes."]}}